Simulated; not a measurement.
{"formula": "Fe6NiPt", "space_group": "Cmmm", "property": "magnetic ground state among collinear orders", "method": {"name": "r²SCAN", "program": "dft", "known_error": "On metals of V to Ni other than oxides and halides in our tests, it told rightly whether a magnet has a net moment or is an antiferromagnet in 82 of 96, made strong magnets' net moments 14% too large on average, and gave moments to 13 of 22 that have no magnetic order. Its competing phases and elements may have used any of our builds. Put on one zero, their energies agreed within 0.13 meV per atom in nine of ten, but about one magnetic run in fifty ended in another state."}, "notes": ["The moments are spins alone, and a site's is that within a sphere whose radius is about 0.4 of its atom's shortest bond.", "A label such as Fe1 counts that element's sites, in the structure's order.", "The values with spin–orbit coupling rest on a further run, with no atom moved and the spins started along c. All the others leave it out.", "Moments that are too large can reverse the polarisation's sign, as they do in iron.", "r²SCAN puts the magnetic metals Cr, Fe and Co too low in energy beside many of their compounds, so one that has been made can seem unstable, most of all where that element is among its competing phases.", "In our tests r²SCAN made most magnetic metals' net moments too large, a few by over half. A weak moment can be several times too large, and even a large one may not be real."], "caution": "Some of these results are doubtful; see the notes after them.", "structure": {"cell": {"a": 5.998, "b": 8.136, "c": 4.044}, "sites": [["Fe", "4e", 0.25, 0.25, 0], ["Fe", "4h", 0.2369, 0, 0.5], ["Fe", "4j", 0, 0.2495, 0.5], ["Ni", "2a", 0, 0, 0], ["Pt", "2b", 0.5, 0, 0]], "relaxed_in": "r²SCAN", "starting_structure": "a calculated one from the Alexandria database"}, "values": {"magnetic_order": "ferromagnetic", "kind_of_order_is_decided_in_this_method": true, "net_moment_μB_per_formula_unit": 18.58, "magnetisation_T": 2.19, "site_moments_μB": {"Fe1": 3.08, "Fe2": 3.08, "Fe3": 2.77, "Ni": 0.97, "Pt": 0.54}, "spin_polarisation_at_fermi_level_percent": -49, "with_spin_orbit": {"sizes_of_spin_moments_μB": {"Fe": {"from": 2.79, "to": 3.09}, "Ni": 0.99, "Pt": 0.55}, "net_spin_moment_μB_per_formula_unit": 18.67}, "without_it_on_the_same_k_points": {"sizes_of_spin_moments_μB": {"Fe": {"from": 2.79, "to": 3.09}, "Ni": 0.99, "Pt": 0.55}, "net_spin_moment_μB_per_formula_unit": 18.69}, "list_of_orders": [{"order": "parallel spins", "energy_meV_per_magnetic_atom": 0}, {"order": "spins opposed in none of the Fe2–Fe3 pairs at 2.48 Å, half of the Fe1–Fe3 pairs at 2.52 Å and none of the Fe1–Fe1 pairs at 2.99 Å", "energy_meV_per_magnetic_atom": 160}, {"order": "spins opposed in half of the Fe2–Fe3 pairs at 2.48 Å, none of the Fe1–Fe3 pairs at 2.52 Å and none of the Fe1–Fe1 pairs at 2.99 Å", "energy_meV_per_magnetic_atom": 162}, {"order": "spins opposed in all of the Fe2–Fe3 pairs at 2.48 Å, half of the Fe1–Fe3 pairs at 2.52 Å and none of the Fe1–Fe1 pairs at 2.99 Å", "energy_meV_per_magnetic_atom": 252}]}, "ground_state": {"method": "r²SCAN", "program": "dft", "energy_above_hull_meV_per_atom": 44}, "notes_on_the_results": {"notes": ["By their coarse meshes of k-points, the list's energies can be several meV off.", "The polarisation is averaged over about 0.1 eV, and is negative since it favours the minority spin.", "This is the lowest state found from 22 collinear starts. The list's distances and energies, per Fe or Ni atom, are from rougher runs with fewer k-points, on the structure relaxed from parallel spins. With the two compared states relaxed and with the full k-points, the best other state lies 145 meV per Fe or Ni atom higher. The list leaves out further states, from +193 up."]}}